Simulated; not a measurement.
{"formula": "Y2Ni3", "space_group": "Cmce", "property": "Bader charges", "method": {"name": "r²SCAN, with Bader's analysis of the density", "program": "our DFT code", "known_error": "In our tests on over 100 crystals, our DFT code's and VASP's mean charges of an element differed by 0.01 e in the median, and by about 0.3 e at most, in perchlorates, where our DFT code's match a calculation with all the electrons."}, "notes": ["Sites are numbered by element in the order of the structure's list, and are given only where an element's atoms differ by 0.05 e or more.", "A Bader charge is not an oxidation state: in a salt it's usually smaller, and in an alloy it also counts how the atoms share the space.", "Our own script averages the atoms' charges, and gives any maximum of the density on a bond between two like atoms of a non-metal or metalloid to those atoms.", "Electrons between the atoms, as in an electride, count as an atom's unless the density has a maximum there."], "structure": {"cell": {"a": 5.092, "b": 9.053, "c": 7.507}, "sites": [["Y", "8f", 0, 0.1598, 0.4032], ["Ni", "4a", 0, 0, 0], ["Ni", "8e", 0.25, 0.4074, 0.25]], "relaxed_in": "r²SCAN", "starting_structure": "a calculated one, made by putting other elements into a structure from the Materials Project or the Crystallography Open Database and relaxing it with the learned potential PET-OMat"}, "values": {"mean_charges_e": {"Y": 1.5, "Ni": -1.0}, "charges_of_unlike_sites_e": {"Ni1": -0.9, "Ni2": -1.05}, "mean_basin_volumes_Å3": {"Y": 15.8, "Ni": 18.3}}, "ground_state": {"method": "r²SCAN", "program": "our DFT code", "energy_above_hull_meV_per_atom": 13, "magnetic_order": "none"}, "run_times": {"this_property": ["Our DFT code, r²SCAN single point with Bader charges (10 atoms, 600 k-points): 40 s on 4 vCPUs (AMD EPYC)."]}}